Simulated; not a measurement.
{"formula": "Pt3Ga", "space_group": "P4/mbm", "property": "Bader charges", "method": {"name": "r²SCAN, with Bader's analysis of the density", "program": "our DFT code", "known_error": "In our tests on over 100 crystals, our DFT code's and VASP's mean charges of an element differed by 0.01 e in the median, and by about 0.3 e at most, in perchlorates, where our DFT code's match a calculation with all the electrons."}, "notes": ["Sites are numbered by element in the order of the structure's list, and are given only where an element's atoms differ by 0.05 e or more.", "A Bader charge is not an oxidation state: in a salt it's usually smaller, and in an alloy it also counts how the atoms share the space.", "Our own script averages the atoms' charges, and gives any maximum of the density on a bond between two like atoms of a non-metal or metalloid to those atoms.", "Electrons between the atoms, as in an electride, count as an atom's unless the density has a maximum there.", "The values leave out spin–orbit coupling."], "structure": {"cell": {"a": 5.499, "c": 7.918}, "sites": [["Pt", "4e", 0, 0, 0.246], ["Pt", "4g", 0.1902, 0.6902, 0], ["Pt", "4h", 0.2717, 0.7717, 0.5], ["Ga", "4f", 0, 0.5, 0.2621]], "relaxed_in": "r²SCAN", "starting_structure": "a measured one from the Crystallography Open Database"}, "values": {"mean_charges_e": {"Pt": -0.33, "Ga": 1.0}, "charges_of_unlike_sites_e": {"Pt1": -0.34, "Pt2": -0.3, "Pt3": -0.37}, "mean_basin_volumes_Å3": {"Pt": 16.6, "Ga": 9.9}}, "ground_state": {"method": "r²SCAN", "program": "our DFT code", "energy_above_hull_meV_per_atom": 0, "magnetic_order": "none"}, "run_times": {"this_property": ["Our DFT code, r²SCAN single point with Bader charges (16 atoms, 392 k-points): 62 s on 4 vCPUs (AMD EPYC)."]}}